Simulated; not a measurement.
{"formula": "CaIn2P2", "space_group": "R-3m", "property": "electric field gradients and quadrupole couplings", "method": {"name": "r²SCAN+rVV10", "program": "dft", "known_error": "In our tests on 74 crystals, 83 quadrupole couplings of various elements lay typically 10% from the measured ones, and within 25% four times in five, though small ones can be far off."}, "notes": ["The gradients are for atoms at rest. Vzz is the tensor's principal value of largest size. A coupling is the size of eQVzz/h, for the isotope's tabulated quadrupole moment Q (Stone, IAEA, INDC(NDS)-0833, 2021).", "Spin–orbit coupling is left out, which can move the gradients at and beside In. In our tests it moved some heavy elements' by next to nothing, and Bi's in Bi₂Se₃ by over half."], "caution": "The crystal's structure or ground state is in some doubt; see the notes after the results.", "structure": {"cell": {"a": 4.037, "c": 26.088}, "sites": [["Ca", "3a", 0, 0, 0], ["In", "6c", 0, 0, 0.4468], ["P", "6c", 0, 0, 0.265]], "relaxed_in": "r²SCAN+rVV10", "starting_structure": "a calculated one from the Alexandria database"}, "values": {"sites": {"Ca": {"Vzz_1e21_V_per_m2": 0.52, "asymmetry": 0.0, "isotope": "43Ca", "quadrupole_coupling_size_MHz": 0.518, "highest_NQR_line_MHz": 0.111}, "In": {"Vzz_1e21_V_per_m2": -10.4, "asymmetry": 0.0, "Vzz_axis": "along c (towards a neighbouring In)", "isotope": "115In", "quadrupole_coupling_size_MHz": 195, "highest_NQR_line_MHz": 32.5}, "P": {"Vzz_1e21_V_per_m2": -2.46, "asymmetry": 0.0}}}, "ground_state": {"method": "r²SCAN+rVV10", "program": "dft", "energy_above_hull_meV_per_atom": 0, "magnetic_order": "none"}, "notes_on_the_results": {"notes": ["By Löwdin's projections, In's p orbital along the axis of Vzz holds 0.74 electrons, and the two across it 0.51 each on average. These counts move charge from anions to cations, so they compare only between sites with like neighbours, and to about 0.03 electron. In our tests such counts followed large changes of a gradient, but not always those of about 10%.", "The remaining notes are on the crystal's structure and ground state.", "At its size, the gap in r²SCAN+rVV10 is typically 20 to 40% too narrow, by our tests, and can be under half the real one."]}, "run_times": {"this_property": ["r²SCAN+rVV10 single point with electric field gradients (5 atoms, 392 k-points): 11 s on 4 vCPUs (AMD EPYC).", "r²SCAN+rVV10 single point (5 atoms, 392 k-points): 11 s on 4 vCPUs (AMD EPYC).", "Together these used 88 vCPU-seconds."]}}